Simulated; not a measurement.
{"series": "Scattering at RuAl(110), with an ordered layer", "what_changes": "the layer", "about": "These values are gathered from the members' own records, and the series may have further members that aren't given here. A pair of members is compared in the methods that have both. The methods disagree on it if two put it in opposite orders, each by more than any stated margin, and it's otherwise too close to tell if one is within that margin. Signs are counted likewise. A percentage is null where the mean size is within the margin. Agreement between methods doesn't show that they're right.", "quantities": [{"quantity": "drift_lost", "methods_and_checks": [{"for": ["flat and bare"], "about": "Plane-wave PAW DFT in the DFT code gave the probabilities with which the face reflects each Bloch state at the Fermi level of a half-infinite crystal into each other one. Boltzmann's equation then gave what that costs a current along the face, with the crystal's own band velocities and one mean free path for all states. Nothing is fitted. Each face is flat, and was relaxed in r²SCAN in its smallest repeat. All methods share those structures. Faces and their endings were chosen by their geometry, and not by their energies. drift_lost is 0 for a face that keeps every electron's velocity along it, and 1 for a diffuse one, and it passes 1 where electrons are turned back. One minus it is the specularity that gives a thick film the same resistivity under Fuchs' boundary condition on this crystal's own Fermi surface. That isn't the one that the free-electron formula would fit, nor the share that keeps its wavevector. The added resistivity times the thickness is for one such face on a film that is much thicker than the mean free path, and doesn't depend on that path. Both are means over the current's directions in the face, unless one is named. A point defect's cross-section is the rise in drift_lost over the flat bare face's, times the area for each defect. The atoms are frozen. Left out are roughness on scales beyond the cell, any conduction by surface states or by a covering layer itself, collisions while an electron lingers at the face, and a thin film's own quantised bands. This method missed its lab check. The main method differed from 14 measured rises in resistivity of thin single-crystal films, of 6 elemental metals, by a factor of 1.8 on average (all too low), with a guessed roughness or cover and the other face diffuse. In the one magnet it was over fourfold too low. It differed from 12 measured effects of covering or roughening a face by a factor of 2.0 on average, and on differences between one metal's covers did hardly better than predicting none. Nearly all of those measurements are from one laboratory. No compound has a firm check. Earlier calculations of scattering at faces missed too. For adsorbates in eight small cells, a cutoff of 570 eV, a thicker slab and a denser self-consistent mesh each moved drift_lost by at most 1.5%, four times the summed k-points by at most 3% (but one bare face's by 7%), and a deeper and finer relaxation by at most 6%. Cells 1.5 times as wide moved it by at most 3% for four rough faces and by +13% for an oxidised one, and raised four lone adsorbates' cross-sections by 0 to 23%. A smearing of 0.2 eV can itself change a face's reflections. Quantum wave packets, in tight-binding models fitted to DFT, were run on wide unrelaxed films 4 to 10 nm thick, with a lifetime of 15 fs. Their rise over the bulk's resistivity was the following multiple of this model's for the same finite film: 1.07 to 1.4 for rough Cu(111) and Cu(100), 1.4 to 1.6 for rough Rh(111), 1.6 to 2.4 for rough Mo(100), 0.8 to 0.9 for flat Cu(111), 1.2 to 1.3 for flat Rh(111), and 1.6 to 1.9 for flat Mo(100). On flat Cu(100) they gave a rise of 2 to 4%, where this model gives under 0.5%."}, {"for": ["an ordered layer of H, with one on each of the face's smallest repeats", "an ordered layer of O, with one on each of the face's smallest repeats"], "about": "Plane-wave PAW DFT in the DFT code gave the probabilities with which the face reflects each Bloch state at the Fermi level of a half-infinite crystal into each other one. Boltzmann's equation then gave what that costs a current along the face, with the crystal's own band velocities and one mean free path for all states. Nothing is fitted. Structures were relaxed in r²SCAN (with rVV10 under a sheet), in cells about 1 nm wide, but for steps and ordered layers. A learned potential first relaxed any defects and roughness, and annealed or melted any cover that was laid at random, which may have ordered. All methods share those structures. Faces and their endings were chosen by their geometry, and not by their energies. drift_lost is 0 for a face that keeps every electron's velocity along it, and 1 for a diffuse one, and it passes 1 where electrons are turned back. One minus it is the specularity that gives a thick film the same resistivity under Fuchs' boundary condition on this crystal's own Fermi surface. That isn't the one that the free-electron formula would fit, nor the share that keeps its wavevector. The added resistivity times the thickness is for one such face on a film that is much thicker than the mean free path, and doesn't depend on that path. Both are means over the current's directions in the face, unless one is named. A point defect's cross-section is the rise in drift_lost over the flat bare face's, times the area for each defect. The atoms are frozen. Left out are roughness on scales beyond the cell, any conduction by surface states or by a covering layer itself, collisions while an electron lingers at the face, and a thin film's own quantised bands. This method missed its lab check. The main method differed from 14 measured rises in resistivity of thin single-crystal films, of 6 elemental metals, by a factor of 1.8 on average (all too low), with a guessed roughness or cover and the other face diffuse. In the one magnet it was over fourfold too low. It differed from 12 measured effects of covering or roughening a face by a factor of 2.0 on average, and on differences between one metal's covers did hardly better than predicting none. Nearly all of those measurements are from one laboratory. No compound has a firm check. Earlier calculations of scattering at faces missed too. For adsorbates in eight small cells, a cutoff of 570 eV, a thicker slab and a denser self-consistent mesh each moved drift_lost by at most 1.5%, four times the summed k-points by at most 3% (but one bare face's by 7%), and a deeper and finer relaxation by at most 6%. Cells 1.5 times as wide moved it by at most 3% for four rough faces and by +13% for an oxidised one, and raised four lone adsorbates' cross-sections by 0 to 23%. A smearing of 0.2 eV can itself change a face's reflections. Quantum wave packets, in tight-binding models fitted to DFT, were run on wide unrelaxed films 4 to 10 nm thick, with a lifetime of 15 fs. Their rise over the bulk's resistivity was the following multiple of this model's for the same finite film: 1.07 to 1.4 for rough Cu(111) and Cu(100), 1.4 to 1.6 for rough Rh(111), 1.6 to 2.4 for rough Mo(100), 0.8 to 0.9 for flat Cu(111), 1.2 to 1.3 for flat Rh(111), and 1.6 to 1.9 for flat Mo(100). On flat Cu(100) they gave a rise of 2 to 4%, where this model gives under 0.5%."}], "members": [{"member": "flat and bare", "r²SCAN": 0.417, "PBEsol": 0.419, "LAK": 0.407}, {"member": "an ordered layer of H, with one on each of the face's smallest repeats", "note": "It has one in each 12.6 Å². The layer's amount and order were imposed, and its stability wasn't tested. The layer was given the face's own period, so it can change no wavevector along it, as one with a moiré or with disorder could.", "r²SCAN": 0.438, "PBEsol": 0.44, "LAK": 0.426}, {"member": "an ordered layer of O, with one on each of the face's smallest repeats", "note": "It has one in each 12.6 Å². The layer's amount and order were imposed, and its stability wasn't tested. The layer was given the face's own period, so it can change no wavevector along it, as one with a moiré or with disorder could.", "r²SCAN": 0.463, "PBEsol": 0.478, "LAK": 0.428}], "agreement": {"margin": 0.02, "all methods": {"on_each_member's_sign": {"agree": 3, "disagree": 0}, "on_each_pair's_order": {"agree": 1, "disagree": 0, "too_close_to_tell": 2}}, "PBEsol against r²SCAN": {"on_each_member's_sign": {"agree": 3, "disagree": 0}, "on_each_pair's_order": {"agree": 3, "disagree": 0}, "mean_difference": 0.00633, "mean_absolute_difference_as_percent_of_the_mean_size": 1.4, "mean_absolute_difference_in_changes_between_members_as_percent_of_their_mean_size": 28.3}, "LAK against r²SCAN": {"on_each_member's_sign": {"agree": 3, "disagree": 0}, "on_each_pair's_order": {"agree": 1, "disagree": 0, "too_close_to_tell": 2}, "mean_difference": -0.019, "mean_absolute_difference_as_percent_of_the_mean_size": 4.3, "mean_absolute_difference_in_changes_between_members_as_percent_of_their_mean_size": 54.3}}}]}